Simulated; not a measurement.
{"formula": "BaTbAgTe3", "space_group": "Cmcm", "property": "barrier to an ion's migration", "of": {"ion": "Ag", "charge": 1, "mechanism": "interstitial", "path": "the easiest"}, "method": {"name": "HSE06 in a supercell, on paths from nudged elastic bands in the learned potential PET-OMat", "program": "Our DFT code, with UPET 0.3.1 and ASE 3.30 for the paths", "known_error": "In our tests on 21 barriers of charged defects in insulators, nearly all of them vacancies, HSE06 missed the measured one by 0.16 eV on average and was too low in 17, where r²SCAN missed by 0.13 eV."}, "notes": ["The barrier is the least energy, above the lowest form of one isolated interstitial, at which the hops that were found join into an endless path. The energy to make the interstitial, its binding to other defects, and zero-point motion are left out.", "The supercell has 60 atoms and repeats every 11.4 Å, with the crystal's lattice held. The interstitial is made by adding Ag⁺, against a uniform background charge, so no polaron goes with it. The lattice is r²SCAN+rVV10's, and HSE06's own could give another barrier. Nothing is added to HSE06 for the dispersion forces that the ground state's method has. The potential has no notion of charge, so its own energies may be those of another charge.", "The potential's own figures, the hops' lengths and the size corrections come from structures that the learned potential PET-OMat relaxed and DFT didn't. The potential was trained on PBE, and has no notion of charge.", "Each energy has its own size correction, for the strain between the defect and its periodic copies, which the potential finds in a cell of 240 atoms.", "HSE06 samples the supercell's whole zone with a mesh of 4 k-points.", "The search follows a limited number of forms and hops, and can miss a lower path.", "Fixed settings of the search for hops, unless a run says otherwise: BFGS relaxes the defect's forms to 0.015 eV/Å or for 150 steps, whichever comes first. Each hop is first relaxed halfway along, in up to 5 of the roomiest ways past the atoms in between. Only hops that may bear on a barrier, and a few more, get a band, by one of those ways. Another way gets one only if its middle lies below that band's top, so a lower way can be missed. A band starts with 5 to 9 images between its ends, and has springs of 1 eV/Å² and the improved tangent. FIRE moves it to 0.3 eV/Å or for 25 steps, and then, with its top image climbing and looser limits for the others, to 0.04 eV/Å or for 80 steps. A band that passes a resting place is split there. A top image that hasn't settled is then moved on its own, by BFGS. A hop is given up if its ends relax to other places, if over 0.12 eV/Å is left on its top image, or if an atom jumps over 2.2 Å between images. In a larger cell BFGS relaxes each form and saddle to 0.01 eV/Å or for 110 steps, with a saddle kept from moving along its unstable mode, or along its band if none is found. It counts as lost there if its fastest atom's distance to one of its 4 nearest neighbours changes by over 0.3 Å. Any band still running 120 minutes into the search is stopped, and so is any relaxation at 180 minutes.", "Fixed settings of the denser bands in PET-OMat: up to 12 hops that still have no saddle, and may decide the easiest path or the barrier that was asked for, get such bands from two starts, and keep the lower. Those have 7 to 35 images between their ends, whatever number the run has set, and springs of 5 eV/Å². FIRE moves them whole for up to 250 steps, and only then do their top images climb, by BFGS. They are given up 220 minutes into the search, and in this potential the search's other two limits on time are 180 minutes longer than usual.", "Fixed settings of DFT's correction of a hop: it takes up to 10 quasi-Newton steps, which start from the potential's force constants and move no atom over 0.2 Å. They end once the next is predicted to change the energy by under 0.02 eV, or 0.06 after the last that is allowed, and that change is added. A saddle whose first forces reach 0.15 eV/Å (rms) is also tested by a step off it, if any step is left. HSE06 takes its own such steps after the semilocal functional's, from that one's geometry and force constants wherever it has settled the cell.", "The values leave out spin–orbit coupling.", "The remaining notes are on the crystal's structure and ground state.", "Tb is calculated as trivalent, with its 4f electrons held in the core, so their moment and levels are left out. Its PAW file is pslibrary's, regenerated with an added f projector that was set by agreement with VASP.", "r²SCAN+rVV10 puts Cu's and Ag's filled d levels too high, so such a compound's gap is typically 0.6 to 1.1 eV too narrow, and can close.", "With spin–orbit coupling a gap in r²SCAN+rVV10 is usually too narrow, so it needn't be nearer the real one than the gap without.", "The ground state's values with spin–orbit coupling are our DFT code's without it, plus the changes that VASP finds in r²SCAN, since our DFT code can't add it with our PAW files that hold 4f electrons in the core."], "caution": "Some of these results are doubtful; see the notes after them.", "values": {"barrier_eV": 0.7, "path_crosses_the_crystal": "along a", "hops_calculated_in_DFT": [{"between": "form A and form A", "length_Å": 3.02, "saddle_above_the_lowest_form_eV": 0.7}], "neighbours_of_the_moving_ion": {"at_the_limiting_saddle": "2 Te at 2.55 Å and 2 Ba at 3.38 Å", "nearest_other_atom_there": "Te at 3.75 Å", "nearest_Te_there_had_they_not_moved": "2.09 Å"}, "size_correction_in_the_barrier_eV": -0.07, "by_the_learned_potential_alone": {"barrier_eV": 0.65, "energies_along_the_limiting_hop_without_size_correction_eV": [0.0, 0.12, 0.5, 0.71, 0.5, 0.13, 0.0], "limiting_hop_bows_by_Å": 0.0}}, "structure": {"cell": {"a": 4.503, "b": 14.973, "c": 11.418}, "sites": [["Ag", "4c", 0, 0.4686, 0.25], ["Ba", "4c", 0, 0.755, 0.25], ["Tb", "4a", 0, 0, 0], ["Te", "4c", 0, 0.0799, 0.25], ["Te", "8f", 0, 0.3606, 0.0515]], "relaxed_in": "r²SCAN+rVV10", "starting_structure": "a calculated one from the Open Quantum Materials Database"}, "ground_state": {"method": "r²SCAN+rVV10", "program": "our DFT code", "energy_above_hull_meV_per_atom": 0, "magnetic_order_without_4f_moments": "none"}, "notes_on_the_results": {"notes": ["As the potential relaxes it, without DFT, the interstitial can rest in several forms. Form A is at (0.00, 0.19, 0.05), with 4 Te at 2.71 to 2.84 Å and 1 Tb at 3.11 Å. Form B, which is 0.59 eV higher, is at (0.00, 0.58, 0.12), with 3 Te at 2.62 to 2.77 Å, 1 more Te at 3.18 Å, 2 Tb at 3.06 Å, 1 Ba at 3.33 Å and 1 Ag at 2.63 Å. Form C, which is 0.87 eV higher, is a pair of Ag atoms 2.70 Å apart, in place of one on a site of Ag.", "For the interstitial, DFT's energy is that of a structure which the potential relaxed and DFT didn't, since DFT's forces on it were already small.", "For comparison, r²SCAN+rVV10 by our DFT code puts the limiting saddle 0.72 eV above the same form of the interstitial, with the same correction for the cell's size, where HSE06 has 0.70. r²SCAN+rVV10's forces were already small for the interstitial and the saddle, which it left as the potential had relaxed them.", "On the interstitial as the potential had relaxed it, HSE06 found forces of 0.05 eV/Å (rms), for which the change from relaxing, under 0.02 eV, was only estimated. On the saddle as the potential had relaxed it, HSE06 found forces of 0.06 eV/Å (rms), and took 1 step, which moved atoms by up to 0.06 Å.", "Of 22 candidate hops, the potential has a finished band for 14. The search dropped 6 of the 22 beforehand, for lying over about 5 eV halfway or for sliding to another resting place. With no correction for the cell's size, it has the limiting hop's top at 0.71 eV. The lowest hops that this calculation left to the potential are one from form B to form B, in which 2 atoms move together, by 2.16 and 2.16 Å, with its top at 0.68 eV; one from form C to form C, in which 3 atoms move together, by 1.80, 1.44 and 1.43 Å, at 0.97 eV; one from form B to form C, in which 2 atoms move together, by 2.87 and 1.44 Å, at 1.00 eV. Those with no finished band include one from form B to form C, in which 2 atoms move, by 4.04 and 1.43 Å, whose roughly relaxed middle lies at 1.07 eV.", "HSE06's barrier was sought only for the easiest path. In the semilocal functional, the easiest path takes 0.72 eV, and joining hops into one network in all three directions takes 1.25 eV, by a calculation that rests partly on structures which only the potential relaxed.", "To the potential this lattice is squeezed, with a mean pressure of 1.2 GPa, which can shift its own values.", "In the supercell the potential has 0.71 eV for the saddle that limits its own easiest path, and on the same structures, with no atom moved, a second potential, MACE-MPA-0, has 0.62 eV.", "The remaining notes are on the crystal's structure and ground state.", "The ground state's band edges weren't searched for again with spin–orbit coupling, so its gap with that may be too wide."]}, "run_times": {"this_property": ["Our DFT code, HSE06 single point (12 atoms, 24 k-points): 2.1 min on 16 vCPUs (AMD EPYC).", "Our DFT code, HSE06 single point, 3 runs (61 atoms, 4 k-points, charged cell): 35 min to 1.9 h each on 32 vCPUs (AMD EPYC), summing to 4.2 h.", "Our DFT code, r²SCAN+rVV10 single point (12 atoms, 24 k-points): 16 s on 4 vCPUs (AMD EPYC).", "Our DFT code, r²SCAN+rVV10 single point, 2 runs (61 atoms, 4 k-points, charged cell): 29 to 39 s each on 16 vCPUs (AMD EPYC).", "The learned potential PET-OMat, relaxations and nudged elastic bands for an interstitial's hops, then single points of the smaller cell in MACE-MPA-0 (61 atoms, at least 14 paths, minima and saddles relaxed again with 241 atoms): 30 min on 16 vCPUs (AMD EPYC).", "The learned potential PET-OMat, finite-difference Hessian to precondition DFT's steps, 2 runs (61 atoms): 27 to 41 s each on 4 vCPUs.", "Together these used 144 vCPU-hours."]}}